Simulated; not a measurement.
{"property": "core-level binding energies and their shifts (XPS)", "molecule": "GeCl4", "molecule_name": "germanium tetrachloride", "structure_from": "One conformer of a single free molecule, which r²SCAN+rVV10 in our DFT code relaxed from the learned potential OrbMol's. Some such vapours are largely dimers, and some of these compounds may never have been made.", "series": ["Core levels of compounds of Ge, as free molecules, changing the ligands", "Core levels of the compounds MCl4, as free molecules, changing the central atom M"], "definition": "A binding energy is the energy that takes one electron out of that atom's core shell, with the other electrons relaxed and the nuclei held, as in the main line of an X-ray photoelectron spectrum (XPS). It counts from the vacuum level. A shift is this line less the other, so that a positive one is a higher binding energy. Its initial-state part is the change in the depth of the shell's Kohn–Sham level without a hole, and its final-state part is the rest, which is negative where the hole is better screened. Satellites, multiplets and vibrations are left out.", "method": "Plane-wave PAW DFT in VASP 6.6.1, in r²SCAN, HSE06, RPBE and PBEsol, all on that one structure, with a cutoff of 450 eV, real-space projectors, Gaussian smearing of 0.05 eV and a cube 14 Å wide, with the Coulomb kernel cut off. The PAW files are Ge_d and Cl_GW. Each energy is the difference of two self-consistent total energies, with and without the hole (ΔSCF). The hole is spherical and has no spin, and the rest of the core is frozen. The runs have no spin. The electron leaves the molecule. With a hole the bands' fillings are held, with few or no empty bands, so VASP's warnings of too few bands and of their order are expected. The energy is minimised until a step gains under 3 meV, or for at most 40 steps (twice, if those still gain over 30), in PBEsol from the ground state's orbitals, and then in each other functional from the last one's. That aims at the state which grows out of the ground state, though where the hole pulls an empty level down, electrons can drift into it. Ge's 3d shell is in the valence, so a hole in its 3p shell stands in for one in 3d. Charges are Bader's, from critic2, and count the hole's own. They're only a rough guide to a shift, since a hole makes its atom's basin swell, and the border between two atoms of one element moves easily.", "scale": "The calculation gives only differences, so each functional is made to match one measured line of each element, which no shift depends on: Ge 3d5/2 at 36.85 eV in GeH4 gas (our estimate from the unresolved doublet's 36.9 eV in Perry and Jolly, 1973, on a later calibration); Cl 2p3/2 at 207.39 eV in HCl gas (as given by Beach, 1985).", "known_errors": "Our lab check was on free molecules. r²SCAN missed 90 measured shifts between two gases or two atoms of one by 0.14 eV on average, or 7% of their mean size (HSE06 by 0.16 eV, RPBE by 0.21 eV and PBEsol by 0.17 eV), and by 0.8 at most, and had the right sign in 86 of the 86 of 0.2 eV or more. That met our own marks. On the molecules by which we chose the PAW files, r²SCAN's shifts differed on average from those of all-electron PySCF, whose whole core relaxes, by 0.04 eV for Ge (1%; 5 molecules; 0.10 eV in the final-state part alone) and 0.09 eV for Cl (3%; 7 molecules; 0.03 eV in the final-state part alone). A line also depends on its structure: bonds 0.02 Å shorter moved one molecule's Hf 4f by 0.22 eV.", "second_code": "PySCF repeated the shifts on the same structures, also with a spherical hole that has no spin, but always in the line's own shell, and with the whole core relaxed. Its r²SCAN has all electrons, scalar relativity (X2C), and Dyall's triple-zeta basis, with its core functions on the hole's atom. That missed 84 of our check's measured shifts by 0.14 eV on average, or 7%, where VASP's r²SCAN missed them by 0.13.", "lines": [{"line": "Ge 3d5/2", "atom": "Ge1", "which_is": "Ge bonded to 4 Cl", "atoms_like_it_with_itself": 1, "bond_lengths_ang": {"Cl": [2.11, 2.11, 2.11, 2.11]}, "binding_energy_eV": {"r²SCAN": 39.42, "HSE06": 39.52, "RPBE": 39.22, "PBEsol": 39.26}, "shifts": [{"from": "free GeH4's Ge bonded to 4 H", "eV": {"r²SCAN": 2.57, "HSE06": 2.67, "RPBE": 2.37, "PBEsol": 2.41}, "initial-state_part_in_r²SCAN_eV": 3.23, "final-state_part_in_r²SCAN_eV": -0.66}], "that_shift_in_PySCF": {"eV": {"r²SCAN": 2.58}}, "in_r²SCAN": {"bader_charge_without_and_with_the_hole_e": [1.93, 1.96]}}, {"line": "Cl 2p3/2", "atom": "Cl2", "which_is": "Cl bonded to Ge", "atoms_like_it_with_itself": 4, "bond_lengths_ang": {"Ge": [2.11]}, "binding_energy_eV": {"r²SCAN": 206.52, "HSE06": 206.53, "RPBE": 206.41, "PBEsol": 206.5}, "shifts": [{"from": "free HCl's Cl bonded to H", "eV": {"r²SCAN": -0.87, "HSE06": -0.86, "RPBE": -0.98, "PBEsol": -0.89}, "initial-state_part_in_r²SCAN_eV": 0.51, "final-state_part_in_r²SCAN_eV": -1.38}], "that_shift_in_PySCF": {"eV": {"r²SCAN": -0.83}}, "in_r²SCAN": {"bader_charge_without_and_with_the_hole_e": [-0.48, 0.17]}}], "agreement_of_the_functionals": {"shifts_whose_sign_they_agree_on": 2, "shifts_whose_sign_they_disagree_on": 0, "their_mean_span": "0.21 eV, or 12% of the shifts' mean size"}, "structure": {"about": "In Å. The atoms with lines are numbered.", "atoms": ["Ge1 0.00 0.00 0.00", "Cl2 2.04 -0.24 0.50", "Cl -0.20 1.58 -1.39", "Cl -1.11 0.45 1.75", "Cl -0.73 -1.79 -0.86"]}, "run_times": ["a molecule's ground state and core hole in PySCF, in r²SCAN, 2 runs (5 atoms): 40 to 49 s each on 16 vCPUs (Intel Xeon)."]}